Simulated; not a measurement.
{"formula": "Hf2TiIn", "space_group": "I4/mmm", "property": "relaxed structure and formation energy", "method": {"name": "r²SCAN", "program": "dft", "known_error": "On alloys and other crystals with few anions or none in our tests, it missed measured formation enthalpies by 0.05 eV per atom and volumes by 1.5% on average. Its competing phases and elements may have used any of our builds. Put on one zero, their energies agreed within 0.13 meV per atom in nine of ten, but about one magnetic run in fifty ended in another state."}, "notes": ["A learned potential took the relaxation's first steps, and DFT finished it. No distortion of lower symmetry was looked for, except any that an order of spins or orbitals brings, so the crystal may be unstable against one.", "The values with spin–orbit coupling rest on a further run, with no atom moved and the spins started along c. All the others leave it out.", "The hull is built from a list of measured and predicted phases of these elements, in the same method. Most of those were relaxed by a learned potential and then loosely by DFT, which in a few left the potential's cell as it was.", "In our tests the cohesive energies of 22 transition metals missed by 0.4 eV per atom on average, and a compound carries its elements' errors in proportion.", "The states at the Fermi level are averaged over about 0.1 eV.", "The formation energy is relative to hcp Hf, ω-Ti (lower in r²SCAN than its usual form) and tetragonal In.", "Our list of phases has no other structure of this formula, so none was compared."], "caution": "Some of these results are doubtful; see the notes after them.", "values": {"formation_energy_eV_per_atom": -0.172, "energy_above_hull_meV_per_atom": 17, "cohesive_energy_eV_per_atom": 5.12, "band_gap_eV": 0.0, "states_at_fermi_level_per_eV_per_atom": 0.66, "unenhanced_sommerfeld_coefficient_mJ_per_K2_per_mol_of_atoms": 1.55, "density_g_per_cm3": 10.48, "volume_Å3_per_atom": 20.59, "magnetic_order": "antiferromagnetic", "kind_of_order_is_decided_in_this_method": true, "net_moment_μB_per_formula_unit": 0.0, "formation_energy_with_spin_orbit_eV_per_atom": -0.172, "band_gap_with_spin_orbit_eV": 0.0, "states_at_fermi_level_with_spin_orbit_per_eV_per_atom": 0.67, "dimensions_of_bonding": 3, "is_polar": false, "nearest_neighbours_Å": {"Hf–Hf": 3.01, "Ti–In": 3.01}, "neighbours": {"Hf": "4 Hf at 3.01 Å, 4 Ti at 3.11 Å and 4 In at 3.11 Å [cuboctahedron]", "Ti": "4 In at 3.01 Å and 8 Hf at 3.11 Å [cuboctahedron]", "In": "4 Ti at 3.01 Å and 8 Hf at 3.11 Å [cuboctahedron]"}, "lowest_mixture_of_other_formulas": [{"formula": "Hf3In", "space_group": "I4/mmm", "share_of_atoms": 0.667, "formation_energy_eV_per_atom": -0.185, "structure_is_by_analogy": true}, {"formula": "Ti3In", "space_group": "I4/mmm", "share_of_atoms": 0.333, "formation_energy_eV_per_atom": -0.197, "structure_is_from": "the Materials Project"}], "energy_above_that_mixture_meV_per_atom": 17}, "structure": {"cell": {"a": 4.256, "c": 9.094}, "sites": [["Hf", "4d", 0, 0.5, 0.25], ["Ti", "2a", 0, 0, 0], ["In", "2b", 0, 0, 0.5]], "relaxed_in": "r²SCAN", "before_relaxation": {"source": "a calculated one from the Alexandria database", "space_group": "I4/mmm", "cell": {"a": 4.261, "c": 9.105}, "sites": [["Hf", "4d", 0, 0.5, 0.25], ["Ti", "2a", 0, 0, 0], ["In", "2b", 0, 0, 0.5]]}}, "notes_on_the_results": {"notes": ["Only some starts reach its moments, and DFT often gives such a metal moments that the real one lacks, so this one's may not be real.", "In its magnetic order, a distortion strains the crystal by up to 0.4%, which is averaged out in the structure that is given."]}, "run_times": {"relaxation_and_ground_state": ["The learned potential PET-MAD, first guess at the structure, which DFT may not use (4 atoms): 13 s on 4 vCPUs (AMD EPYC).", "r²SCAN single point, 11 runs: from 5 s (4 atoms, 392 k-points, light settings) to 23 s (8 atoms, 196 k-points, spin-polarised, light settings) on 4 vCPUs, summing to 2.1 min.", "r²SCAN single point, 2 runs (8 atoms, spin-polarised): 13 s (256 k-points, light settings) and 30 s (1,600 k-points) on 16 vCPUs (AMD EPYC).", "r²SCAN relaxation, 2 runs (4 atoms): 7 s (512 k-points, 5 steps) and 13 s (432 k-points, 4 steps) on 4 vCPUs.", "r²SCAN relaxation, 2 runs: 13 s (8 atoms, 240 k-points, spin-polarised, 5 steps) and 16 s (4 atoms, 3,200 k-points, 4 steps) on 16 vCPUs.", "r²SCAN single point with band energies (8 atoms, 1,600 k-points, bands at 377 k-points, spin-polarised): 4.0 min on 16 vCPUs (Intel Xeon).", "r²SCAN single point with density of states (8 atoms, 147 k-points, 1,176-point k-mesh for the density of states, spin-polarised): 76 s on 16 vCPUs (Intel Xeon).", "r²SCAN+SOC single point with density of states (8 atoms, 147 k-points, 1,176-point k-mesh for the density of states): 57 s on 16 vCPUs (AMD EPYC).", "Together these used 2.2 vCPU-hours."]}}